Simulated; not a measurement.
{"material": "P4/mmm MnGa(101) on R-3m PtCoO₂(01-12)", "family": "joints between two conductors", "design": {"substrate": "PtCoO2", "film": "MnGa", "fit": 1}, "method": "One abrupt interface between two stoichiometric slabs in vacuum, at 0 K, with the film strained to the substrate. Indices are on the axes of each space group's standard setting. Each crystal was relaxed beforehand in r²SCAN+rVV10 in VASP. The learned potential PET-MAD ranked its faces and endings, and with D3 chose the arrangement, and but for magnetic metals and some other magnets set the film's thinning and inner displacements and each slab's far face, which DFT holds as they are. r²SCAN+rVV10 in our DFT code (PAW, 480 eV, dipole correction) relaxed up to 6 Å on each side of the interface, and the same atoms of each slab alone, for up to three pairs of endings. The values are those of the pair with the highest work of separation less the cost of its two cuts, which is the potential's less what the bare slabs gain in DFT.", "check_against_measurements": {"summary": "The works were compared with published values for 30 pairs. The 6 pairs of solid elements, whose values rest on estimated surface energies, were 0.27 J/m² off (root mean square), but the 24 of a metal on a carbide, nitride or boride, mostly measured as liquid drops and then raised by 28% (the median by which the solid metals' calculated surface energies exceed their liquids' measured surface tensions), were 1.3 J/m² too high on average, and their differences hardly beat predicting none (1.15 against 1.26 J/m²). The work functions of 41 faces, nearly all of elements, were 0.31 eV off, and 0.11 eV too low on average. Works between other compounds, and the distance, are unchecked. About a fifth of the library was added after this comparison: most of its magnets, ordered alloys and semimetals, every crystal of over 24 atoms, and those with Pr, Nd or a noble gas.", "properties": {"work of separation": {"bar": "missed, with an error in a change of 1.18 J/m², against a bar of 0.45 and 1.44 for predicting no change", "least_change_taken_as_resolved": "1.45 J/m²"}, "contact potential": {"bar": "missed, with an error in a change of 0.41 eV, against a bar of 0.30 and 0.82 for predicting no change", "least_change_taken_as_resolved": "0.45 eV"}}}, "warnings": ["r²SCAN often makes a magnetic metal's moments too large, as it may MnGa's.", "Nothing tests how far the two crystals would react in time, or whether this interface could be grown. Other faces, endings or oxygen contents can give very different values."], "caution": "Some of these results are doubtful; see the notes after them.", "substrate": {"formula": "PtCoO2", "space_group": "R-3m", "lattice_lengths_A": [2.815, 2.815, 17.819], "face": "(01-12)", "cells_in_the_ending": 1, "outer_planes_before_relaxing": "O, PtCo at 0.5 Å, O at 1.1 Å, O at 2.4 Å", "on_the_relaxed_bare_face": "each element's outermost atom lies at a depth of 0.0 Å for O, 0.5 Å for Co and 0.6 Å for Pt", "bare_work_function_eV": 5.08}, "film": {"formula": "MnGa", "space_group": "P4/mmm", "lattice_lengths_A": [2.766, 2.766, 3.642], "face": "(101)", "cells_in_the_ending": 1, "outer_planes_before_relaxing": "Mn₂Ga₂, Mn₂Ga₂ at 2.2 Å", "on_the_relaxed_bare_face": "each element's outermost atom lies at a depth of 0.0 Å for Ga and 0.1 Å for Mn", "note": "The lattice lengths are the unstrained crystal's, and the bare levels the strained film's.", "bare_work_function_eV": 4.6}, "fit": "2 cells of MnGa(101) on 3 of PtCoO₂(01-12), with [010] along [2-1-10], in 52.0 Å² and 108 atoms; the film is strained by +1.8% and +1.0% in the plane and −1.5% along its normal", "values": {"work_of_separation_J_per_m2": 2.35, "shortest_distance_across_A": 1.93, "contact_potential_eV": -0.48}, "standard_errors": {}, "definitions": {"work_of_separation_J_per_m2": "The energy to part the interface into two relaxed slabs, with the film still strained.", "shortest_distance_across_A": "The shortest distance between an atom of the substrate and one of the film.", "contact_potential_eV": "The film's work function less the substrate's, on the bare faces that join."}, "search": ["the learned potential PET-MAD, with D3's dispersion, relaxed 32 placings, and has a work of separation of 3.38 J/m² for this one", "PtCoO₂ ends, before relaxing and in one cell of its face, in O, PtCo at 0.5 Å, O at 1.1 Å, O at 2.4 Å", "MnGa ends, before relaxing and in one cell of its face, in Mn₂Ga₂, Mn₂Ga₂ at 2.2 Å", "MnGa's (101) is (111) on the fcc-like axes that are often used for it", "the potential has no spin, and was given V in place of Mn", "in the search, magnetic MnGa kept its bulk's structure throughout"], "other_endings": [], "bonding": "shortest distance across 1.93 Å (Mn–O, the film's atom first); contacts within 1.17 times their covalent radii and 0.7 Å of both atoms' shortest: Mn–O 3.8 per nm² at 1.93–1.97 Å, Ga–Co 3.8 per nm² at 2.43–2.51 Å, Mn–Pt 3.8 per nm² at 2.52–2.81 Å, Ga–Pt 7.7 per nm² at 2.73–2.74 Å, Mn–Co 3.8 per nm² at 2.84 Å", "magnetism": ["bulk MnGa is antiferromagnetic, with 3.4 µB on Mn, which came lowest from 6 collinear starts in VASP's r²SCAN before it was relaxed, by 32 meV for each magnetic atom; longer and non-collinear orders weren't tried, and the real crystal's may differ", "in our DFT code's spheres, which differ from VASP's, its magnetic atoms nearest the interface have 3.1 to 3.7 µB on Mn, against 3.9 µB on Mn at the bare face; inside the slab they have 3.4 to 3.5 µB on Mn", "MnGa's cells are counted as magnetic ones, and its slab's moments needn't cancel", "with spins started as in the bulk, the joined cell has −0.3 µB, and its parts 0.0"], "moments_of_the_structures_atoms_bohr_magnetons": [0.0, -0.0, 0.0, 0.0, 0.0, 0.0, 0.0, 0.0, -0.0, 0.0, 0.0, -0.0, -0.0, -0.01, 0.01, -0.04, -0.02, -0.34, 0.0, 0.04, -0.0, -0.0, 0.0, -0.0, 0.0, 0.0, 0.0, -0.0, -0.0, -0.0, -0.0, -0.0, 0.0, -0.0, -0.01, 0.02, 0.01, 0.18, 0.05, 0.0, 0.0, 0.0, -0.0, -0.0, -0.0, -0.0, -0.0, 0.0, -0.0, -0.0, 0.0, -0.0, -0.0, -0.0, -0.01, -0.02, 0.02, -0.18, -0.03, -0.03, 3.89, 0.02, -3.89, -0.02, 3.47, -0.0, -3.46, 0.0, 3.45, -0.0, -3.47, 0.0, 3.47, 0.0, -3.4, -0.0, 3.42, -0.01, -3.3, 0.02, 3.63, -0.02, -3.69, 0.02, 3.89, 0.02, -3.89, -0.02, 3.47, -0.0, -3.47, 0.0, 3.47, -0.0, -3.44, 0.0, 3.45, 0.0, -3.47, -0.0, 3.43, 0.0, -3.5, 0.0, 3.14, -0.03, -3.21, 0.04], "structure": {"cell_A": [[2.815, 0.0, 0.0], [0.0, 18.475, 0.0], [0.0, 0.0, 38.4]], "symbols": "O Co Pt O O Co Pt O O Co Pt O O Co Pt O O Co Pt O O Co Pt O O Co Pt O O Co Pt O O Co Pt O O Co Pt O O Co Pt O O Co Pt O O Co Pt O O Co Pt O O Co Pt O Mn Ga Mn Ga Mn Ga Mn Ga Mn Ga Mn Ga Mn Ga Mn Ga Mn Ga Mn Ga Mn Ga Mn Ga Mn Ga Mn Ga Mn Ga Mn Ga Mn Ga Mn Ga Mn Ga Mn Ga Mn Ga Mn Ga Mn Ga Mn Ga", "substrate_atoms": 60, "positions_from_the_learned_potential_A": [[1.41, 2.41, 7.7], [0.0, 3.49, 8.21], [1.41, 0.53, 8.25], [1.41, 4.72, 8.66], [0.0, 3.09, 10.01], [1.41, 4.24, 10.51], [2.81, 1.15, 10.56], [0.0, 5.38, 11.05], [1.41, 3.73, 12.34], [0.0, 4.87, 12.86], [1.41, 1.79, 12.86], [1.41, 6.01, 13.4], [2.81, 4.37, 14.69], [1.41, 5.51, 15.23], [2.81, 2.44, 15.21], [0.0, 0.51, 15.73], [1.41, 4.97, 17.11], [0.0, 18.41, 17.61], [1.41, 3.03, 17.64], [1.41, 1.03, 18.15], [1.41, 8.57, 7.7], [0.0, 9.65, 8.21], [1.41, 6.69, 8.25], [1.41, 10.88, 8.66], [0.0, 9.25, 10.01], [1.41, 10.4, 10.51], [2.81, 7.31, 10.56], [0.0, 11.53, 11.05], [1.41, 9.89, 12.34], [0.0, 11.03, 12.86], [1.41, 7.95, 12.86], [1.41, 12.17, 13.38], [0.0, 10.53, 14.68], [1.41, 11.69, 15.2], [2.81, 8.58, 15.16], [2.81, 6.66, 15.73], [1.41, 11.24, 17.05], [2.81, 6.13, 17.64], [1.41, 9.29, 17.47], [1.4, 7.34, 18.0], [1.41, 14.73, 7.7], [0.0, 15.81, 8.21], [1.41, 12.85, 8.25], [1.41, 17.04, 8.66], [0.0, 15.41, 10.01], [1.41, 16.55, 10.51], [2.81, 13.47, 10.56], [0.0, 17.69, 11.05], [1.41, 16.04, 12.34], [0.0, 17.19, 12.86], [1.41, 14.11, 12.86], [1.41, 18.34, 13.39], [0.0, 16.7, 14.68], [1.41, 17.85, 15.21], [2.81, 14.77, 15.17], [0.0, 12.85, 15.69], [1.41, 17.34, 17.02], [2.81, 12.38, 17.58], [1.41, 15.45, 17.55], [1.41, 13.53, 18.03], [1.41, 8.59, 30.7], [0.0, 1.66, 30.7], [1.41, 3.97, 30.7], [0.0, 6.28, 30.7], [1.41, 6.9, 28.53], [0.0, 9.21, 28.53], [1.41, 2.28, 28.53], [0.0, 4.59, 28.53], [1.41, 5.21, 26.37], [0.0, 7.52, 26.37], [1.41, 0.59, 26.37], [0.0, 2.9, 26.37], [1.41, 3.52, 24.2], [0.0, 5.83, 24.2], [1.41, 8.14, 24.2], [0.0, 1.21, 24.2], [1.41, 1.83, 22.03], [0.0, 4.14, 22.03], [1.41, 6.45, 22.03], [0.0, 8.76, 22.03], [1.41, 9.38, 19.86], [0.0, 2.45, 19.86], [1.41, 4.76, 19.86], [0.0, 7.07, 19.86], [1.41, 17.83, 30.7], [0.0, 10.9, 30.7], [1.41, 13.21, 30.7], [0.0, 15.52, 30.7], [1.41, 16.14, 28.53], [0.0, 18.45, 28.53], [1.41, 11.52, 28.53], [0.0, 13.83, 28.53], [1.41, 14.45, 26.37], [0.0, 16.76, 26.37], [1.41, 9.83, 26.37], [0.0, 12.14, 26.37], [1.41, 12.76, 24.2], [0.0, 15.07, 24.2], [1.41, 17.38, 24.2], [0.0, 10.45, 24.2], [1.41, 11.07, 22.03], [0.0, 13.38, 22.03], [1.41, 15.69, 22.03], [0.0, 18.0, 22.03], [1.41, 0.14, 19.86], [0.0, 11.69, 19.86], [1.41, 14.0, 19.86], [0.0, 16.31, 19.86]], "relaxed_positions_A": [[1.41, 2.41, 7.7], [0.0, 3.49, 8.21], [1.41, 0.53, 8.25], [1.41, 4.72, 8.66], [0.0, 3.09, 10.01], [1.41, 4.24, 10.51], [2.81, 1.15, 10.56], [0.0, 5.38, 11.05], [1.41, 3.73, 12.34], [0.0, 4.87, 12.86], [1.41, 1.79, 12.86], [1.41, 6.02, 13.4], [2.81, 4.36, 14.69], [1.41, 5.51, 15.23], [2.82, 2.43, 15.19], [0.0, 0.51, 15.7], [1.41, 4.98, 17.09], [0.0, 18.41, 17.59], [1.41, 3.01, 17.59], [1.41, 1.04, 18.12], [1.41, 8.57, 7.7], [0.0, 9.65, 8.21], [1.41, 6.69, 8.25], [1.41, 10.88, 8.66], [0.0, 9.25, 10.01], [1.41, 10.4, 10.51], [2.81, 7.31, 10.56], [0.0, 11.53, 11.05], [1.41, 9.89, 12.34], [0.0, 11.03, 12.86], [1.41, 7.95, 12.86], [1.41, 12.18, 13.38], [-0.0, 10.52, 14.67], [1.41, 11.69, 15.21], [2.81, 8.57, 15.15], [2.81, 6.65, 15.72], [1.41, 11.19, 17.03], [2.81, 6.13, 17.65], [1.41, 9.23, 17.43], [1.41, 7.33, 18.05], [1.41, 14.73, 7.7], [0.0, 15.81, 8.21], [1.41, 12.85, 8.25], [1.41, 17.04, 8.66], [0.0, 15.41, 10.01], [1.41, 16.55, 10.51], [2.81, 13.47, 10.56], [0.0, 17.69, 11.05], [1.41, 16.04, 12.34], [0.0, 17.19, 12.86], [1.41, 14.11, 12.86], [1.41, 18.34, 13.37], [0.0, 16.69, 14.67], [1.41, 17.84, 15.19], [2.82, 14.75, 15.16], [-0.0, 12.83, 15.69], [1.41, 17.32, 16.98], [2.82, 12.31, 17.62], [1.41, 15.4, 17.48], [1.41, 13.48, 18.03], [1.41, 8.64, 30.78], [0.0, 1.71, 30.78], [1.41, 4.02, 30.78], [0.0, 6.33, 30.78], [1.41, 6.95, 28.61], [0.0, 9.26, 28.61], [1.41, 2.33, 28.61], [0.0, 4.64, 28.61], [1.41, 5.26, 26.44], [0.0, 7.57, 26.44], [1.41, 0.64, 26.44], [0.0, 2.95, 26.44], [1.41, 3.54, 24.23], [0.0, 5.85, 24.27], [1.41, 8.16, 24.29], [0.0, 1.23, 24.22], [1.41, 1.88, 22.02], [0.0, 4.2, 22.04], [1.41, 6.47, 22.12], [0.0, 8.76, 22.13], [1.41, 9.32, 19.95], [0.0, 2.61, 19.89], [1.41, 4.81, 19.74], [0.0, 7.02, 20.0], [1.41, 17.87, 30.78], [0.0, 10.94, 30.78], [1.41, 13.25, 30.78], [0.0, 15.56, 30.78], [1.41, 16.18, 28.61], [0.0, 18.49, 28.61], [1.41, 11.56, 28.61], [0.0, 13.87, 28.61], [1.41, 14.49, 26.44], [0.0, 16.8, 26.44], [1.41, 9.87, 26.44], [0.0, 12.18, 26.44], [1.41, 12.78, 24.28], [0.0, 15.1, 24.21], [1.41, 17.39, 24.23], [0.0, 10.47, 24.27], [1.41, 11.07, 22.11], [0.0, 13.38, 22.08], [1.41, 15.74, 21.97], [0.0, 18.02, 22.04], [1.41, 0.17, 19.88], [0.0, 11.57, 19.93], [1.41, 13.92, 19.91], [0.0, 16.31, 19.65]], "largest_force_eV_per_A": 0.072}, "notes_on_the_results": {"warnings": ["Real MnGa of this structure is a ferromagnet (arXiv:1309.0298), unlike this order."]}, "run_times": ["structure search with the learned potential PET-MAD and D3 (108 atoms): 262 s on 16 vCPUs (AMD EPYC).", "r²SCAN+rVV10 relaxation of a slab in our DFT code, 3 runs (48 to 108 atoms): 101 to 2,845 s each on 16 vCPUs (AMD EPYC, Intel Xeon).", "r²SCAN+rVV10 single point of a slab in our DFT code (108 atoms): 948 s on 60 vCPUs (Intel Xeon).", "r²SCAN+rVV10 single point of a slab in our DFT code, 2 runs (48 to 60 atoms): 58 to 66 s each on 16 vCPUs (AMD EPYC)."]}